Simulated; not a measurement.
{"formula": "C6H4CdN4S2", "space_group": "P2_1/m", "property": "electric field gradients and quadrupole couplings", "method": {"name": "r²SCAN+rVV10", "program": "dft", "known_error": "In our tests on 74 crystals, 83 quadrupole couplings of various elements lay typically 10% from the measured ones, and within 25% four times in five, though small ones can be far off."}, "notes": ["The gradients are for atoms at rest. Vzz is the tensor's principal value of largest size. A coupling is the size of eQVzz/h, for the isotope's tabulated quadrupole moment Q (Stone, IAEA, INDC(NDS)-0833, 2021). A site's number counts its element's sites in the structure's order.", "Our tests had no ²H, and no ¹⁴N in a molecule. Where water or a CH₃, NH₃ or NH₄ group turns, a measured coupling is an average, and can be far smaller.", "The remaining notes are on the crystal's structure and ground state.", "The gap in r²SCAN+rVV10 is typically 20 to 30% too narrow, by our tests."], "caution": "Some of these results are doubtful; see the notes after them.", "structure": {"cell": {"a": 5.562, "b": 12.391, "c": 6.89, "beta": 104.61}, "sites": [["Cd", "2a", 0, 0, 0], ["C", "2e", 0.1017, 0.25, 0.1157], ["C", "2e", 0.5405, 0.25, 0.3883], ["C", "4f", 0.4214, 0.1548, 0.315], ["C", "4f", 0.4382, 0.0963, 0.8096], ["N", "4f", 0.2019, 0.1548, 0.1788], ["N", "4f", 0.3515, 0.6007, 0.1022], ["H", "2e", 0.718, 0.25, 0.4985], ["H", "2e", 0.9246, 0.25, 0.0045], ["H", "4f", 0.5026, 0.0769, 0.3641], ["S", "4f", 0.1488, 0.0874, 0.6842]], "relaxed_in": "r²SCAN+rVV10", "starting_structure": "a measured one from the Crystallography Open Database"}, "values": {"sites": {"Cd": {"Vzz_1e21_V_per_m2": 6.03, "asymmetry": 0.74}, "C1": {"Vzz_1e21_V_per_m2": 3.58, "asymmetry": 0.9}, "C2": {"Vzz_1e21_V_per_m2": 2.94, "asymmetry": 0.04}, "C3": {"Vzz_1e21_V_per_m2": 4.02, "asymmetry": 0.61}, "C4": {"Vzz_1e21_V_per_m2": -3.38, "asymmetry": 0.07}, "N1": {"Vzz_1e21_V_per_m2": -7.19, "asymmetry": 0.19, "Vzz_axis": "at 59° to its shortest bond (to C)", "isotope": "14N", "quadrupole_coupling_size_MHz": 3.55, "highest_NQR_line_MHz": 2.84}, "N2": {"Vzz_1e21_V_per_m2": -3.69, "asymmetry": 0.2, "Vzz_axis": "towards a neighbouring C", "isotope": "14N", "quadrupole_coupling_size_MHz": 1.82, "highest_NQR_line_MHz": 1.46}, "H1": {"Vzz_1e21_V_per_m2": 2.81, "asymmetry": 0.06, "isotope": "2H", "quadrupole_coupling_size_MHz": 0.194, "highest_NQR_line_MHz": 0.149}, "H2": {"Vzz_1e21_V_per_m2": 2.63, "asymmetry": 0.07, "isotope": "2H", "quadrupole_coupling_size_MHz": 0.182, "highest_NQR_line_MHz": 0.14}, "H3": {"Vzz_1e21_V_per_m2": 2.78, "asymmetry": 0.06, "isotope": "2H", "quadrupole_coupling_size_MHz": 0.192, "highest_NQR_line_MHz": 0.147}, "S": {"Vzz_1e21_V_per_m2": 20.7, "asymmetry": 0.23, "isotope": "33S", "quadrupole_coupling_size_MHz": 34.8, "highest_NQR_line_MHz": 17.6}}}, "ground_state": {"method": "r²SCAN+rVV10", "program": "dft", "energy_above_hull_meV_per_atom": 255, "magnetic_order": "none"}, "notes_on_the_results": {"notes": ["By Löwdin's projections, N1's p orbital along the axis of Vzz holds 1.59 electrons, and the two across it 1.18 each on average; N2's p orbital along the axis of Vzz holds 1.45 electrons, and the two across it 1.26 each on average. These counts move charge from anions to cations, so they compare only between sites with like neighbours, and to about 0.03 electron. In our tests such counts followed large changes of a gradient, but not always those of about 10%.", "Where the asymmetry is near 1, Vzz's sign and axis say little.", "The remaining notes are on the crystal's structure and ground state.", "Its volume ends 5% smaller than in the measured structure from which it began. The calculation leaves out thermal and zero-point expansion."]}, "run_times": {"this_property": ["r²SCAN+rVV10 single point with electric field gradients (34 atoms, 80 k-points): 12 s on 16 vCPUs (AMD EPYC).", "r²SCAN+rVV10 single point (34 atoms, 80 k-points): 20 s on 16 vCPUs (AMD EPYC).", "Together these used 8.5 vCPU-minutes."]}}